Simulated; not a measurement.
{"formula": "ZrMn2GeC", "space_group": "Cmcm", "property": "relaxed structure and formation energy", "method": {"name": "r²SCAN", "program": "dft", "known_error": "On magnetic metals in our tests, it missed measured formation enthalpies by 0.08 eV per atom and volumes by 2% on average. Its competing phases and elements may have used any of our builds. Put on one zero, their energies agreed within 0.13 meV per atom in nine of ten, but about one magnetic run in fifty ended in another state."}, "notes": ["A learned potential took the relaxation's first steps, and DFT finished it. No distortion of lower symmetry was looked for, except any that an order of spins or orbitals brings, so the crystal may be unstable against one.", "The hull is built from a list of measured and predicted phases of these elements, in the same method. Most of those were relaxed by a learned potential and then loosely by DFT, which in a few left the potential's cell as it was.", "In our tests the cohesive energies of 22 transition metals missed by 0.4 eV per atom on average, and a compound carries its elements' errors in proportion.", "The states at the Fermi level are averaged over about 0.1 eV.", "Our list of phases has no other structure of this formula, so none was compared.", "r²SCAN can give a metal moments that are too large, or that the real one lacks, and can choose the wrong order."], "structure": {"cell": {"a": 3.388, "b": 11.514, "c": 7.077}, "sites": [["Zr", "4c", 0, 0.4714, 0.25], ["Mn", "8f", 0, 0.1583, 0.0503], ["Ge", "4c", 0, 0.7439, 0.25], ["C", "4a", 0, 0, 0]], "relaxed_in": "r²SCAN", "before_relaxation": {"source": "a calculated one from the Alexandria database", "space_group": "Cmcm", "cell": {"a": 3.536, "b": 10.659, "c": 7.065}, "sites": [["Zr", "4c", 0, 0.4628, 0.25], ["Mn", "8f", 0, 0.1649, 0.0576], ["Ge", "4c", 0, 0.7413, 0.25], ["C", "4a", 0, 0, 0]]}}, "values": {"formation_energy_eV_per_atom": -0.378, "energy_above_hull_meV_per_atom": 132, "cohesive_energy_eV_per_atom": 5.11, "band_gap_eV": 0.0, "states_at_fermi_level_per_eV_per_atom": 0.41, "unenhanced_sommerfeld_coefficient_mJ_per_K2_per_mol_of_atoms": 0.98, "density_g_per_cm3": 6.87, "volume_Å3_per_atom": 13.8, "magnetic_order": "antiferromagnetic", "kind_of_order_is_decided_in_this_method": true, "net_moment_μB_per_formula_unit": 0.0, "dimensions_of_bonding": 3, "is_polar": false, "nearest_neighbours_Å": {"Mn–C": 1.86, "Mn–Ge": 2.41, "Zr–C": 2.47}, "neighbours": {"Zr": "4 C at 2.47 Å, 8 Mn (4 at 3.08 and 4 at 3.10 Å), 3 Ge (2 at 3.12 and 1 at 3.14 Å) and 4 Zr (2 at 3.39 and 2 at 3.60 Å)", "Mn": "1 C at 1.86 Å, 3 Ge (1 at 2.41 and 2 at 2.42 Å), 3 Mn (2 at 2.80 and 1 at 2.83 Å) and 4 Zr (2 at 3.08 and 2 at 3.10 Å)", "Ge": "6 Mn (2 at 2.41 and 4 at 2.42 Å) and 3 Zr (2 at 3.12 and 1 at 3.14 Å)", "C": "2 Mn at 1.86 Å (180° apart) and 4 Zr at 2.47 Å [CMn₂Zr₄ octahedron, angles 87 to 93°]"}, "shortest_distances_of_other_pairs_Å": {"Ge–Ge": 3.39}, "lowest_mixture_of_other_formulas": [{"formula": "ZrC", "space_group": "Fm-3m", "share_of_atoms": 0.4, "formation_energy_eV_per_atom": -1.003, "structure_is_from": "the Materials Project"}, {"formula": "Mn5Ge3", "space_group": "P6_3/mcm", "share_of_atoms": 0.32, "formation_energy_eV_per_atom": -0.193, "structure_is_from": "the Materials Project"}, {"formula": "Mn5Ge2", "space_group": "Ibam", "share_of_atoms": 0.28, "formation_energy_eV_per_atom": -0.169, "structure_is_from": "the Materials Project"}], "energy_above_that_mixture_meV_per_atom": 132}, "notes_on_the_results": {"notes": ["Through its 4 C, Zr shares edges with 4 Zr, and corners with 4 Zr (Zr–C–Zr 180°). That count leaves out Mn and Ge.", "The formation energy is relative to ω-Zr (lower in r²SCAN than its usual form), antiferromagnetic δ-Mn (lower in r²SCAN than its usual form), diamond Ge and graphite."]}, "run_times": {"relaxation_and_ground_state": ["The learned potential PET-OMat, first guess at the structure, which DFT may not use (10 atoms): 10 s on 4 vCPUs (AMD EPYC).", "r²SCAN single point, 8 runs (10 atoms): from 7 s (80 k-points, spin-polarised) to 40 s (324 k-points, spin-polarised, light settings) on 4 vCPUs, summing to 3.0 min.", "r²SCAN single point, 27 runs (spin-polarised): from 6 s (10 atoms, 288 k-points, light settings) to 34 s (10 atoms, 400 k-points, light settings) on 16 vCPUs, summing to 7.4 min.", "r²SCAN relaxation, 4 runs (spin-polarised): from 15 s (20 atoms, 144 k-points, 2 steps) to 37 s (20 atoms, 144 k-points, 9 steps) on 16 vCPUs, summing to 1.7 min.", "r²SCAN single point with band energies (20 atoms, 300 k-points, bands at 170 k-points, spin-polarised): 40 s on 16 vCPUs (AMD EPYC).", "Together these used 2.8 vCPU-hours."]}}